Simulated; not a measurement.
{"material": "amorphous Zr₇₇Al₁₂Ti₁₁ oxide", "nominal_atomic_percent": {"Al": 4.08, "O": 65.99, "Ti": 3.74, "Zr": 26.19}, "how_its_cells_were_made": "The learned potential PET-MAD-S 1.6 cooled 6 melts of about 100 atoms (starting temperature 3700 to 4200 K) at 81 to 240 K/ps, with its pressure corrected to DFT's, to 45% of their starting temperature, and then to 300 K in a few ps. VASP, in r²SCAN+rVV10 without spin, then relaxed each glass's atoms and volume at 0 K. Springs kept the hot anions from pairing. So fast a quench leaves more disorder than a real glass has, and the composition may really crystallise or unmix.", "cell": "Number 2 of 6. One cell's values scatter about the glass's.", "atoms_in_the_cell": {"Al": 4, "O": 66, "Ti": 4, "Zr": 26}, "structure": {"method": "A learned potential's quench, last relaxed in r²SCAN+rVV10 by our DFT code.", "cubic_cell_side_angstrom": 10.609, "positions_angstrom": {"Al": [[9.33, 8.42, 7.19], [5.61, 8.65, 8.12], [0.32, 10.09, 10.26], [1.73, 3.42, 6.92]], "O": [[6.61, 4.21, 0.6], [10.06, 1.74, 8.38], [3.69, 6.01, 5.05], [6.89, 10.03, 0.59], [10.17, 4.27, 8.86], [4.75, 1.83, 10.15], [0.74, 6.69, 2.48], [6.93, 0.03, 4.65], [4.05, 4.79, 0.41], [2.63, 4.89, 3.01], [4.91, 1.17, 6.84], [8.63, 7.38, 0.52], [1.53, 3.7, 0.47], [5.52, 4.2, 5.96], [8.84, 6.63, 3.28], [0.99, 6.12, 10.29], [8.5, 1.84, 3.41], [7.58, 5.42, 8.86], [2.91, 8.64, 6.21], [8.28, 4.49, 6.32], [1.23, 1.02, 10.24], [9.7, 7.73, 8.81], [3.6, 10.08, 0.71], [0.48, 8.82, 0.86], [3.14, 3.09, 5.91], [9.31, 10.18, 2.39], [6.59, 6.99, 4.98], [4.12, 9.73, 8.43], [0.25, 2.85, 6.19], [3.96, 10.47, 4.75], [6.1, 6.64, 1.3], [5.17, 6.95, 7.4], [9.26, 10.26, 9.89], [4.68, 4.62, 8.69], [5.67, 9.38, 6.46], [1.48, 0.76, 2.22], [5.27, 10.17, 2.65], [3.92, 2.29, 2.9], [2.27, 9.04, 3.47], [2.0, 5.12, 7.41], [10.55, 4.93, 4.41], [0.39, 0.35, 4.69], [5.82, 7.95, 9.85], [7.45, 8.0, 7.81], [8.55, 1.89, 6.19], [9.65, 4.58, 0.93], [9.73, 1.8, 1.2], [4.75, 7.64, 3.27], [6.62, 1.84, 1.52], [1.68, 9.42, 9.3], [9.11, 6.96, 6.19], [10.22, 8.52, 4.16], [6.72, 2.32, 8.04], [7.13, 8.58, 2.82], [2.57, 2.9, 8.49], [3.12, 6.79, 9.04], [0.12, 2.92, 3.22], [8.29, 2.62, 10.01], [1.37, 7.09, 5.11], [3.39, 7.48, 1.29], [2.09, 0.6, 7.11], [6.69, 10.3, 8.66], [5.44, 4.52, 2.99], [7.96, 4.33, 3.34], [8.72, 10.09, 6.94], [0.32, 9.18, 6.71]], "Ti": [[10.51, 1.05, 2.91], [10.14, 6.65, 4.69], [1.16, 9.04, 5.04], [3.61, 10.39, 6.61]], "Zr": [[10.57, 2.61, 10.2], [3.32, 0.26, 2.85], [2.59, 4.75, 9.53], [2.07, 7.84, 10.47], [5.29, 8.54, 1.3], [9.65, 8.19, 2.19], [3.09, 0.45, 9.61], [9.23, 3.34, 4.75], [8.61, 3.23, 7.92], [4.71, 3.1, 7.4], [6.72, 1.25, 10.01], [5.69, 8.98, 4.49], [6.85, 6.18, 3.12], [0.78, 4.63, 2.27], [8.25, 3.21, 1.65], [9.62, 5.97, 9.85], [10.47, 0.7, 6.68], [5.82, 5.72, 10.04], [2.77, 7.0, 3.33], [3.16, 6.77, 6.89], [4.91, 3.29, 1.4], [7.38, 0.18, 2.65], [7.09, 6.19, 6.76], [7.98, 8.8, 9.73], [4.06, 4.11, 4.41], [6.96, 0.53, 6.68]]}}, "density": {"method": "The volume that VASP's r²SCAN+rVV10 gave after the learned potential's quench.", "known_error": "It was 4% from the measured density (root mean square) in 45 oxide glasses and dense films.", "g_per_cm3": 5.18}, "thermal_conductivity": {"method": "Calculated by the harmonic theory of Allen and Feldman, in r²SCAN+rVV10 without spin, by our plane-wave PAW DFT code. That relaxed the cell's atoms again at its volume, to 0.003 eV/Å, and found its force constants by perturbation theory, at 500 eV and Γ. They were interpolated to 4×4×4 wavevectors, with the long-ranged forces of the Born charges. A mode's diffusivity sums its couplings to the others by the heat flux, and we gave that sum's delta function a Gaussian's standard deviation of 1.2 meV, which is four spacings of the lower half of the modes. The modes have Bose–Einstein statistics, and the structure is frozen at every temperature. Anharmonicity, the long free paths of sound waves, any electrons' heat and a film's interfaces are left out.", "known_error": "It usually reads low, and it failed its check on films. For about 55 bulk oxide glasses at room temperature, it gave a median 0.8 of the measured value, and 0.65 to 1.1 for eight in ten. About a quarter of those were measured as diffusivities, which we multiplied by our own heat capacities. For 19 oxide and nitride films the median was 0.8 too, but that range was 0.5 to 1.6, and it predicted the changes between one laboratory's films no better than assuming none. In–Zn and In–Ga–Zn oxides read 0.45 to 0.75, and no oxide of Hf or Zr could be checked. Other temperatures are nearly unchecked, and the cold values can be much lower still, as Si₃N₄'s was at 100 K.", "at_300_k_w_per_m_k": 1.1, "along_x_y_and_z_at_300_k_w_per_m_k": [1.03, 1.08, 1.2], "by_temperature_w_per_m_k": {"100 K": 0.5, "150 K": 0.73, "200 K": 0.898, "250 K": 1.02, "300 K": 1.1, "400 K": 1.2, "500 K": 1.26, "600 K": 1.3}}, "dielectric_response": {"method": "Perturbation theory in r²SCAN+rVV10 by our DFT code, on a shifted 2×2×2 mesh, with the ions' part from the harmonic modes at Γ. One soft mode can dominate that part in a cell.", "known_error": "These weren't themselves checked against measurements. In 356 oxide cells both constants were a median 2% above those of a method in VASP, whose static constant erred by about 25% against measured oxides. That one was 1.6 to 1.8 times too high for five of nine films with much La or Zr, and only 0.4 to 0.6 of the four highest measured constants, those of Nb₂O₅, SrTa₂O₆, LaLuO₃ and a bismuth borate.", "electronic_dielectric_constant": 4.72, "static_dielectric_constant": 23.4, "mean_born_charges_e": {"Al": 3.11, "O": -2.55, "Ti": 4.99, "Zr": 5.22}}, "notes_on_the_results": {"remarks": ["1 of the 6 melts showed Bragg peaks at first, and ended amorphous only when cooled again, faster."]}, "run_times": ["r²SCAN+rVV10 relaxation, perturbation theory with a field and Allen–Feldman sums in our DFT code (100 atoms): 550 s on 16 vCPUs (AMD EPYC)."]}